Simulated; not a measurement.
{"material": "amorphous Si₀.₉Al₀.₁O₁.₆₇N₀.₁₉ on InP", "family": "amorphous insulators on silicon, germanium and other cubic channels", "design": {"channel": "InP", "host": "Si", "guest": "Al", "share": 0.1, "nitrogen": 0.1}, "what": "one periodic stack of amorphous Si₀.₉Al₀.₁O₁.₆₇N₀.₁₉ and InP(001), with two interfaces", "formula": "Al6In48N12O107P40Si52", "method": "A stack is periodic, with two abrupt interfaces on InP(001), and has no native oxide, interlayer, hydrogen or fixed charge. Both of the channel's faces end in In. The insulator has just enough extra anions to take the electrons of the faces' cut bonds. The insulator was melted and quenched between the faces by the learned potential PET-MAD, with every mass set to 25 u, under restraints that keep the channel whole, its back bonds free of anions, the anions apart and the film unpolarised. Then r²SCAN relaxed it for up to about eight steps at one k-point, with the channel's inner planes held, and lined up the two sides by the potentials at their atoms. The insulator's edges are medians over 6 cells of the glass alone, which PET-MAD quenched and r²SCAN relaxed. They are from PBE0 with 1/ε∞ of exact exchange, in one snapshot of PET-MAD's zero-point and 300 K vibrations. The channel's edges are HSE06's at r²SCAN's lattice, with the valence edge raised as spin–orbit coupling raises r²SCAN's. The code is our DFT code, but for the channel's lattice and spin–orbit shift and the glass's ε∞, which are VASP's.", "check_against_measurements": {"summary": "This method failed its check, against internal photoemission from one group on 12 channels and photoemission from seven groups on silicon. Between channels, a change in the insulator's conduction edge over the channel's valence edge was 0.68 eV off (root mean square), where 0.5 was allowed and predicting no change gives 0.70. A change of insulator was 0.69 eV off for electrons, against 0.64, and 0.87 for holes, against 0.92. Without silica, both were about twice as far off as predicting no change. Against internal photoemission, the conduction edges of insulators other than silica lay 0.5 eV too low on silicon, on average, and 0.5 eV too high on germanium. Barriers for holes were 0.7 eV too high on average, and Al₂O₃'s and HfO₂'s on silicon 0.9 to 2.3 eV too high. Nine of the alloy channels weren't compared, SiGe among them. The channel's gap, which the barrier for electrons subtracts, is unchecked, as are the density, the permittivity and the bonds.", "properties": {}}, "caveats": ["The potential feels no long-range field, and it sets where the ions near the interface end up, and so the interface's dipole. Melting eight pairs again in r²SCAN moved their mean barriers by up to 0.7 eV, and the standard errors leave that out.", "A stack has a gap if r²SCAN gives it over 0.3 eV at its one k-point. The others are averaged in, and the mean is unsound if they are the majority.", "By our own rule, a cell is partly crystallised if its cations' strongest Bragg peak is over half a perfect crystal's. Glassy ones have 0.15 to 0.4 of it, and some lie between.", "The hybrid's gaps of these glasses can miss those of real films by about 2 eV either way. Silica's is 9.9 eV against a measured 8.9 (Afanas'ev and Stesmans, 2000)."], "this_stack": {"electron_barrier_ev": 4.257, "hole_barrier_ev": 2.509, "r2scan_gap_at_one_k_point_ev": 0.107}, "mean_of_all_stacks": {"electron_barrier_ev": 4.374, "hole_barrier_ev": 2.39, "percent_with_a_gap": 50.0}, "partly_crystallised": false, "strongest_bragg_peak_of_the_cations": 0.191, "mean_atom_of_the_channel_faces": {"bonds_to_insulator_anions": 2.188, "bonds_to_insulator_cations": 0.312, "bonds_along_the_face": 0.0, "share_with_under_four_bonds": 0.062}, "largest_force_left_ev_angstrom": 0.107, "quench_ps": 13.8, "structure_from_learned_potential": {"lattice_angstrom": [[11.81, 0.0, 0.0], [0.0, 11.81, 0.0], [0.0, 0.0, 34.431]], "sites_fractional": [["In", 0.0095, 0.0106, 0.4123], ["In", 0.2436, 0.2219, 0.42], ["In", 0.0337, 0.5112, 0.4349], ["In", 0.2419, 0.7604, 0.4079], ["In", 0.5424, 0.0359, 0.4487], ["In", 0.7815, 0.2556, 0.4367], ["In", 0.5016, 0.4877, 0.4179], ["In", 0.7774, 0.7872, 0.4229], ["P", 0.1314, 0.379, 0.3865], ["P", 0.3957, 0.1139, 0.3878], ["P", 0.1164, 0.8821, 0.3706], ["P", 0.3838, 0.6256, 0.3812], ["P", 0.6405, 0.3664, 0.3848], ["P", 0.872, 0.143, 0.3817], ["P", 0.6239, 0.8965, 0.3896], ["P", 0.8867, 0.6266, 0.3906], ["In", 0.0057, 0.2606, 0.3413], ["In", 0.2654, 0.0118, 0.341], ["In", 0.9886, 0.7398, 0.3396], ["In", 0.251, 0.4982, 0.3412], ["In", 0.5007, 0.2502, 0.3432], ["In", 0.7487, 0.0043, 0.3427], ["In", 0.5138, 0.7638, 0.3432], ["In", 0.7561, 0.5055, 0.3442], ["P", 0.125, 0.125, 0.3001], ["P", 0.375, 0.375, 0.3001], ["P", 0.125, 0.625, 0.3001], ["P", 0.375, 0.875, 0.3001], ["P", 0.625, 0.125, 0.3001], ["P", 0.875, 0.375, 0.3001], ["P", 0.625, 0.625, 0.3001], ["P", 0.875, 0.875, 0.3001], ["In", 0.0, 0.0, 0.2572], ["In", 0.25, 0.25, 0.2572], ["In", 0.0, 0.5, 0.2572], ["In", 0.25, 0.75, 0.2572], ["In", 0.5, 0.0, 0.2572], ["In", 0.75, 0.25, 0.2572], ["In", 0.5, 0.5, 0.2572], ["In", 0.75, 0.75, 0.2572], ["P", 0.125, 0.375, 0.2144], ["P", 0.375, 0.125, 0.2144], ["P", 0.125, 0.875, 0.2144], ["P", 0.375, 0.625, 0.2144], ["P", 0.625, 0.375, 0.2144], ["P", 0.875, 0.125, 0.2144], ["P", 0.625, 0.875, 0.2144], ["P", 0.875, 0.625, 0.2144], ["In", 0.0, 0.25, 0.1715], ["In", 0.25, 0.0, 0.1715], ["In", 0.0, 0.75, 0.1715], ["In", 0.25, 0.5, 0.1715], ["In", 0.5, 0.25, 0.1715], ["In", 0.75, 0.0, 0.1715], ["In", 0.5, 0.75, 0.1715], ["In", 0.75, 0.5, 0.1715], ["P", 0.125, 0.125, 0.1286], ["P", 0.375, 0.375, 0.1286], ["P", 0.125, 0.625, 0.1286], ["P", 0.375, 0.875, 0.1286], ["P", 0.625, 0.125, 0.1286], ["P", 0.875, 0.375, 0.1286], ["P", 0.625, 0.625, 0.1286], ["P", 0.875, 0.875, 0.1286], ["In", 0.003, 0.9944, 0.0856], ["In", 0.2492, 0.2533, 0.0856], ["In", 0.0096, 0.5004, 0.0843], ["In", 0.2558, 0.7442, 0.0834], ["In", 0.5068, 0.9881, 0.0862], ["In", 0.7546, 0.2446, 0.0898], ["In", 0.5049, 0.4963, 0.0854], ["In", 0.7503, 0.7524, 0.0833], ["P", 0.1573, 0.3976, 0.0401], ["P", 0.3652, 0.1096, 0.0441], ["P", 0.1268, 0.8728, 0.0395], ["P", 0.3827, 0.6175, 0.04], ["P", 0.6322, 0.3593, 0.0478], ["P", 0.8874, 0.1372, 0.0459], ["P", 0.6399, 0.8911, 0.0404], ["P", 0.8916, 0.6306, 0.0403], ["In", 0.0102, 0.2802, 0.01], ["In", 0.2127, 0.0296, 0.9992], ["In", 0.0196, 0.7474, 0.9914], ["In", 0.3152, 0.4864, 0.9837], ["In", 0.5045, 0.225, 0.0086], ["In", 0.796, 0.0629, 0.9866], ["In", 0.5145, 0.7535, 0.0061], ["In", 0.7733, 0.4771, 0.0097], ["N", 0.6975, 0.9703, 0.9481], ["O", 0.4362, 0.8447, 0.7831], ["N", 0.868, 0.3958, 0.7651], ["O", 0.0197, 0.4907, 0.498], ["Si", 0.7583, 0.6815, 0.5099], ["O", 0.5426, 0.3404, 0.5343], ["N", 0.6358, 0.4825, 0.8418], ["O", 0.7676, 0.9587, 0.6613], ["O", 0.8047, 0.5612, 0.4938], ["O", 0.4369, 0.371, 0.5982], ["N", 0.225, 0.7539, 0.5942], ["O", 0.196, 0.6623, 0.9729], ["O", 0.0002, 0.5037, 0.6238], ["Si", 0.9053, 0.0607, 0.8096], ["O", 0.4219, 0.8807, 0.8594], ["Si", 0.1628, 0.961, 0.5388], ["Si", 0.7958, 0.4918, 0.7372], ["O", 0.6575, 0.304, 0.7819], ["Si", 0.0995, 0.0047, 0.8668], ["Si", 0.5212, 0.3205, 0.7841], ["Al", 0.3212, 0.642, 0.6101], ["O", 0.2663, 0.4474, 0.9297], ["O", 0.791, 0.0934, 0.6032], ["Si", 0.2645, 0.1621, 0.7101], ["Si", 0.6955, 0.4699, 0.8887], ["Si", 0.6682, 0.6158, 0.5884], ["Si", 0.1174, 0.7296, 0.5644], ["Si", 0.8627, 0.8692, 0.7542], ["O", 0.0821, 0.2719, 0.5035], ["Si", 0.2278, 0.648, 0.4861], ["Si", 0.3391, 0.1499, 0.7883], ["Si", 0.632, 0.9816, 0.6711], ["Si", 0.5849, 0.0489, 0.9272], ["O", 0.7025, 0.5532, 0.7643], ["N", 0.7051, 0.6074, 0.9036], ["O", 0.8964, 0.8956, 0.9771], ["Si", 0.9032, 0.8672, 0.5488], ["Si", 0.509, 0.43, 0.8594], ["O", 0.7248, 0.8517, 0.741], ["Si", 0.1165, 0.4335, 0.6198], ["Si", 0.6936, 0.174, 0.6228], ["Si", 0.7916, 0.2712, 0.7724], ["O", 0.5819, 0.0445, 0.7107], ["O", 0.2608, 0.2375, 0.813], ["Si", 0.0563, 0.1494, 0.4893], ["Si", 0.0215, 0.1585, 0.9334], ["Si", 0.3472, 0.8736, 0.4779], ["O", 0.8852, 0.1739, 0.9469], ["O", 0.1489, 0.3937, 0.6629], ["O", 0.9796, 0.0098, 0.6403], ["O", 0.0992, 0.3578, 0.5816], ["O", 0.3973, 0.5806, 0.5714], ["O", 0.2365, 0.2912, 0.7215], ["O", 0.6866, 0.8371, 0.8645], ["O", 0.8871, 0.582, 0.7199], ["O", 0.0862, 0.0635, 0.5248], ["Si", 0.6472, 0.78, 0.7104], ["O", 0.4024, 0.5108, 0.8684], ["Si", 0.6629, 0.5817, 0.8083], ["O", 0.2356, 0.9756, 0.5775], ["Si", 0.5205, 0.1476, 0.686], ["Si", 0.2785, 0.8808, 0.6106], ["O", 0.7327, 0.4274, 0.7017], ["Si", 0.853, 0.9887, 0.6258], ["O", 0.777, 0.6424, 0.8266], ["O", 0.7783, 0.2201, 0.7282], ["Si", 0.4596, 0.9336, 0.8191], ["O", 0.476, 0.3315, 0.8288], ["Si", 0.6493, 0.6463, 0.9469], ["Si", 0.3575, 0.5019, 0.7569], ["N", 0.0684, 0.8691, 0.8599], ["O", 0.6403, 0.2601, 0.5919], ["O", 0.0981, 0.1454, 0.9741], ["O", 0.4791, 0.4343, 0.7601], ["O", 0.6683, 0.6596, 0.5437], ["O", 0.7187, 0.0692, 0.4647], ["O", 0.3841, 0.1519, 0.6856], ["Si", 0.2751, 0.506, 0.8885], ["Si", 0.1849, 0.4107, 0.7087], ["Si", 0.7127, 0.293, 0.6956], ["N", 0.5855, 0.1837, 0.9505], ["Si", 0.4994, 0.7774, 0.6377], ["O", 0.8929, 0.3835, 0.9779], ["Si", 0.5656, 0.3659, 0.5796], ["O", 0.936, 0.6894, 0.8613], ["Si", 0.7915, 0.8608, 0.9487], ["Al", 0.7686, 0.7216, 0.8753], ["O", 0.319, 0.8964, 0.4328], ["Si", 0.8369, 0.0172, 0.4792], ["Si", 0.8817, 0.4494, 0.4952], ["N", 0.5748, 0.39, 0.9018], ["O", 0.1422, 0.6663, 0.4487], ["O", 0.2327, 0.0248, 0.877], ["O", 0.4548, 0.0011, 0.9281], ["O", 0.2145, 0.9168, 0.6494], ["O", 0.7368, 0.6994, 0.6872], ["O", 0.2043, 0.4268, 0.8581], ["Si", 0.5305, 0.313, 0.9394], ["O", 0.9219, 0.129, 0.4774], ["O", 0.2324, 0.6377, 0.8936], ["Si", 0.4782, 0.7201, 0.7727], ["O", 0.2378, 0.9151, 0.5041], ["O", 0.9003, 0.7711, 0.7865], ["Si", 0.2053, 0.3625, 0.817], ["O", 0.9856, 0.564, 0.7969], ["O", 0.4051, 0.6826, 0.6485], ["O", 0.8096, 0.0086, 0.8399], ["O", 0.5145, 0.1965, 0.4711], ["O", 0.074, 0.3562, 0.8025], ["O", 0.7046, 0.7494, 0.4744], ["O", 0.0304, 0.2866, 0.9172], ["O", 0.8597, 0.8165, 0.9079], ["Si", 0.0033, 0.44, 0.7749], ["O", 0.5755, 0.2706, 0.6957], ["O", 0.4673, 0.4174, 0.4735], ["O", 0.5473, 0.7139, 0.732], ["O", 0.6242, 0.4859, 0.5889], ["O", 0.9226, 0.8111, 0.7149], ["O", 0.6279, 0.0572, 0.8822], ["O", 0.417, 0.8702, 0.6132], ["Si", 0.3315, 0.4046, 0.4906], ["N", 0.4417, 0.3561, 0.973], ["O", 0.0355, 0.0508, 0.9072], ["O", 0.8565, 0.1925, 0.8022], ["O", 0.2852, 0.2972, 0.4697], ["O", 0.8898, 0.394, 0.451], ["O", 0.2706, 0.8396, 0.9284], ["O", 0.7382, 0.7428, 0.9642], ["O", 0.4645, 0.9319, 0.4883], ["O", 0.5615, 0.6711, 0.8062], ["O", 0.5924, 0.971, 0.8149], ["O", 0.8066, 0.3959, 0.8978], ["O", 0.2404, 0.501, 0.6067], ["O", 0.8007, 0.607, 0.6022], ["Si", 0.9922, 0.795, 0.8884], ["O", 0.2765, 0.5232, 0.477], ["O", 0.7605, 0.253, 0.6539], ["O", 0.3741, 0.6336, 0.7668], ["O", 0.0582, 0.7464, 0.9278], ["O", 0.2715, 0.4462, 0.7874], ["O", 0.0572, 0.8591, 0.5482], ["O", 0.1597, 0.1199, 0.6846], ["O", 0.2728, 0.0967, 0.7509], ["O", 0.6865, 0.342, 0.4761], ["O", 0.8838, 0.372, 0.5335], ["Al", 0.8913, 0.3262, 0.9305], ["O", 0.4481, 0.2148, 0.7681], ["O", 0.6483, 0.5411, 0.9764], ["O", 0.0045, 0.6746, 0.581], ["O", 0.1592, 0.664, 0.5261], ["O", 0.0293, 0.0751, 0.832], ["Al", 0.1084, 0.0074, 0.6615], ["O", 0.1192, 0.1136, 0.4483], ["O", 0.9392, 0.6939, 0.654], ["Si", 0.6825, 0.9679, 0.8508], ["O", 0.8658, 0.8864, 0.5927], ["Al", 0.3441, 0.9391, 0.8975], ["O", 0.5253, 0.7057, 0.9495], ["Si", 0.9301, 0.6182, 0.6158], ["Si", 0.2031, 0.7212, 0.9302], ["Si", 0.9132, 0.6664, 0.8144], ["O", 0.3081, 0.3975, 0.5368], ["Si", 0.3492, 0.4552, 0.5767], ["O", 0.0764, 0.4502, 0.7341], ["Al", 0.0341, 0.3704, 0.5363], ["O", 0.5937, 0.7092, 0.6111], ["O", 0.3836, 0.0462, 0.8127], ["Si", 0.5615, 0.3102, 0.4894], ["N", 0.5751, 0.8494, 0.6722], ["O", 0.2919, 0.4967, 0.7145], ["Si", 0.8728, 0.6985, 0.6951], ["O", 0.8667, 0.7528, 0.5277], ["N", 0.5867, 0.095, 0.6428], ["N", 0.9051, 0.9943, 0.767], ["O", 0.3354, 0.7336, 0.4832], ["O", 0.8885, 0.9229, 0.4483], ["O", 0.8564, 0.9703, 0.5229]]}, "structure_after_r2scan": {"lattice_angstrom": [[11.81, 0.0, 0.0], [0.0, 11.81, 0.0], [0.0, 0.0, 34.431]], "sites_fractional": [["In", 0.0014, 0.0048, 0.4147], ["In", 0.2347, 0.2171, 0.4221], ["In", 0.021, 0.5049, 0.4368], ["In", 0.2343, 0.7555, 0.4117], ["In", 0.5284, 0.0281, 0.454], ["In", 0.764, 0.2547, 0.436], ["In", 0.5019, 0.4889, 0.4237], ["In", 0.7674, 0.7825, 0.425], ["P", 0.1258, 0.3765, 0.3881], ["P", 0.391, 0.1108, 0.3906], ["P", 0.1131, 0.8791, 0.3725], ["P", 0.3801, 0.6235, 0.3845], ["P", 0.6324, 0.3664, 0.3852], ["P", 0.8668, 0.1391, 0.3833], ["P", 0.6162, 0.8943, 0.391], ["P", 0.8809, 0.6248, 0.3918], ["In", 0.0017, 0.2566, 0.3423], ["In", 0.2623, 0.0086, 0.3421], ["In", 0.986, 0.7372, 0.3402], ["In", 0.2493, 0.4963, 0.3425], ["In", 0.4953, 0.2457, 0.3438], ["In", 0.7448, 0.9999, 0.3435], ["In", 0.5097, 0.7598, 0.3442], ["In", 0.753, 0.5032, 0.3445], ["P", 0.125, 0.125, 0.3001], ["P", 0.375, 0.375, 0.3001], ["P", 0.125, 0.625, 0.3001], ["P", 0.375, 0.875, 0.3001], ["P", 0.625, 0.125, 0.3001], ["P", 0.875, 0.375, 0.3001], ["P", 0.625, 0.625, 0.3001], ["P", 0.875, 0.875, 0.3001], ["In", 0.0, 0.0, 0.2572], ["In", 0.25, 0.25, 0.2572], ["In", 0.0, 0.5, 0.2572], ["In", 0.25, 0.75, 0.2572], ["In", 0.5, 0.0, 0.2572], ["In", 0.75, 0.25, 0.2572], ["In", 0.5, 0.5, 0.2572], ["In", 0.75, 0.75, 0.2572], ["P", 0.125, 0.375, 0.2144], ["P", 0.375, 0.125, 0.2144], ["P", 0.125, 0.875, 0.2144], ["P", 0.375, 0.625, 0.2144], ["P", 0.625, 0.375, 0.2144], ["P", 0.875, 0.125, 0.2144], ["P", 0.625, 0.875, 0.2144], ["P", 0.875, 0.625, 0.2144], ["In", 0.0, 0.25, 0.1715], ["In", 0.25, 0.0, 0.1715], ["In", 0.0, 0.75, 0.1715], ["In", 0.25, 0.5, 0.1715], ["In", 0.5, 0.25, 0.1715], ["In", 0.75, 0.0, 0.1715], ["In", 0.5, 0.75, 0.1715], ["In", 0.75, 0.5, 0.1715], ["P", 0.125, 0.125, 0.1286], ["P", 0.375, 0.375, 0.1286], ["P", 0.125, 0.625, 0.1286], ["P", 0.375, 0.875, 0.1286], ["P", 0.625, 0.125, 0.1286], ["P", 0.875, 0.375, 0.1286], ["P", 0.625, 0.625, 0.1286], ["P", 0.875, 0.875, 0.1286], ["In", 0.0037, 0.9956, 0.0854], ["In", 0.2503, 0.2473, 0.084], ["In", 0.0092, 0.4985, 0.0841], ["In", 0.2523, 0.7463, 0.083], ["In", 0.5013, 0.9923, 0.0859], ["In", 0.7537, 0.2456, 0.0901], ["In", 0.5035, 0.4973, 0.0851], ["In", 0.7489, 0.752, 0.0841], ["P", 0.1532, 0.3923, 0.0397], ["P", 0.3503, 0.0924, 0.0416], ["P", 0.1216, 0.8721, 0.0397], ["P", 0.3802, 0.6199, 0.0406], ["P", 0.6252, 0.3539, 0.0481], ["P", 0.8844, 0.1358, 0.0469], ["P", 0.6391, 0.8935, 0.0423], ["P", 0.882, 0.624, 0.0417], ["In", 0.0091, 0.2706, 0.0082], ["In", 0.2131, 0.9959, 0.9868], ["In", 0.0023, 0.7471, 0.9952], ["In", 0.3086, 0.4814, 0.9876], ["In", 0.492, 0.2177, 0.0115], ["In", 0.7791, 0.0524, 0.9914], ["In", 0.5134, 0.7574, 0.007], ["In", 0.7664, 0.4702, 0.0097], ["N", 0.6755, 0.9637, 0.952], ["O", 0.4063, 0.8387, 0.7872], ["N", 0.8427, 0.3924, 0.7699], ["O", 0.0017, 0.4846, 0.5], ["Si", 0.7403, 0.6773, 0.5114], ["O", 0.5324, 0.3453, 0.5377], ["N", 0.6146, 0.4804, 0.8448], ["O", 0.7451, 0.9523, 0.6631], ["O", 0.787, 0.5584, 0.4942], ["O", 0.4179, 0.3671, 0.6014], ["N", 0.205, 0.7489, 0.5967], ["O", 0.1746, 0.6722, 0.9775], ["O", 0.9782, 0.5002, 0.6269], ["Si", 0.8781, 0.0558, 0.8123], ["O", 0.3945, 0.8768, 0.8635], ["Si", 0.1458, 0.9557, 0.5429], ["Si", 0.7724, 0.4866, 0.7402], ["O", 0.6314, 0.301, 0.7863], ["Si", 0.0735, 0.9972, 0.8688], ["Si", 0.4952, 0.3181, 0.7878], ["Al", 0.3014, 0.6363, 0.6117], ["O", 0.2484, 0.4559, 0.934], ["O", 0.7683, 0.0883, 0.6055], ["Si", 0.2416, 0.1541, 0.7142], ["Si", 0.678, 0.4619, 0.8907], ["Si", 0.6481, 0.6149, 0.5904], ["Si", 0.0982, 0.7241, 0.5666], ["Si", 0.8372, 0.8669, 0.7564], ["O", 0.0625, 0.2661, 0.5072], ["Si", 0.2116, 0.6406, 0.4891], ["Si", 0.313, 0.1475, 0.7931], ["Si", 0.61, 0.9757, 0.6731], ["Si", 0.5638, 0.0423, 0.9306], ["O", 0.6767, 0.5483, 0.7665], ["N", 0.694, 0.5981, 0.9067], ["O", 0.8755, 0.8896, 0.9801], ["Si", 0.8848, 0.8621, 0.5507], ["Si", 0.488, 0.4303, 0.8626], ["O", 0.6993, 0.8482, 0.7436], ["Si", 0.0936, 0.4284, 0.6224], ["Si", 0.6718, 0.1683, 0.6258], ["Si", 0.7654, 0.2675, 0.7767], ["O", 0.5625, 0.038, 0.7133], ["O", 0.2361, 0.2361, 0.8185], ["Si", 0.0424, 0.1446, 0.4912], ["Si", 0.0018, 0.1426, 0.9353], ["Si", 0.3342, 0.8647, 0.4833], ["O", 0.8688, 0.1643, 0.9515], ["O", 0.1239, 0.3882, 0.6657], ["O", 0.9568, 0.0057, 0.6432], ["O", 0.0742, 0.3529, 0.5844], ["O", 0.3749, 0.5737, 0.5729], ["O", 0.2151, 0.2847, 0.724], ["O", 0.6629, 0.8289, 0.8689], ["O", 0.8635, 0.578, 0.7236], ["O", 0.0723, 0.056, 0.526], ["Si", 0.6224, 0.7752, 0.7132], ["O", 0.385, 0.5149, 0.8728], ["Si", 0.6392, 0.5783, 0.8103], ["O", 0.2074, 0.9739, 0.5838], ["Si", 0.4989, 0.1406, 0.689], ["Si", 0.254, 0.8752, 0.6149], ["O", 0.7115, 0.42, 0.7048], ["Si", 0.8311, 0.9836, 0.6277], ["O", 0.7545, 0.6376, 0.8286], ["O", 0.7531, 0.2152, 0.733], ["Si", 0.4319, 0.9281, 0.8225], ["O", 0.4501, 0.3326, 0.8327], ["Si", 0.6348, 0.6378, 0.949], ["Si", 0.3312, 0.4974, 0.7597], ["N", 0.052, 0.8604, 0.8618], ["O", 0.6204, 0.26, 0.5966], ["O", 0.0872, 0.1263, 0.9736], ["O", 0.4529, 0.4304, 0.7634], ["O", 0.6497, 0.6517, 0.545], ["O", 0.7051, 0.0622, 0.4659], ["O", 0.3627, 0.1416, 0.6909], ["Si", 0.2579, 0.5122, 0.8923], ["Si", 0.1601, 0.4028, 0.7115], ["Si", 0.6904, 0.2854, 0.6992], ["N", 0.5666, 0.1775, 0.9529], ["Si", 0.4778, 0.7735, 0.6396], ["O", 0.8875, 0.3773, 0.9787], ["Si", 0.5475, 0.3659, 0.5835], ["O", 0.9128, 0.6852, 0.8634], ["Si", 0.772, 0.8555, 0.9506], ["Al", 0.7494, 0.7147, 0.8772], ["O", 0.2986, 0.8941, 0.4394], ["Si", 0.8239, 0.0125, 0.4805], ["Si", 0.8636, 0.446, 0.4963], ["N", 0.5545, 0.387, 0.9047], ["O", 0.1291, 0.661, 0.4513], ["O", 0.2048, 0.026, 0.8816], ["O", 0.4292, 0.9991, 0.9327], ["O", 0.189, 0.9042, 0.6544], ["O", 0.7121, 0.6931, 0.6908], ["O", 0.1856, 0.4314, 0.8626], ["Si", 0.5122, 0.3067, 0.9417], ["O", 0.9088, 0.1233, 0.4791], ["O", 0.2195, 0.6467, 0.8985], ["Si", 0.4518, 0.7156, 0.7756], ["O", 0.2309, 0.9044, 0.5123], ["O", 0.8742, 0.7702, 0.7894], ["Si", 0.1818, 0.3628, 0.8217], ["O", 0.9642, 0.562, 0.7991], ["O", 0.387, 0.6749, 0.6499], ["O", 0.7839, 0.0001, 0.8427], ["O", 0.496, 0.1823, 0.481], ["O", 0.0492, 0.3568, 0.8086], ["O", 0.6891, 0.7483, 0.4762], ["O", 0.0133, 0.2698, 0.9183], ["O", 0.84, 0.8135, 0.91], ["Si", 0.9792, 0.4349, 0.7787], ["O", 0.5531, 0.2637, 0.699], ["O", 0.4477, 0.4042, 0.4762], ["O", 0.5216, 0.7116, 0.7352], ["O", 0.6029, 0.4862, 0.5945], ["O", 0.8973, 0.8068, 0.7178], ["O", 0.6021, 0.047, 0.8853], ["O", 0.3926, 0.8675, 0.6173], ["Si", 0.3124, 0.3949, 0.4934], ["N", 0.4272, 0.35, 0.9765], ["O", 0.0041, 0.0324, 0.9096], ["O", 0.8278, 0.1878, 0.8069], ["O", 0.2636, 0.2869, 0.4736], ["O", 0.8727, 0.3903, 0.4524], ["O", 0.2407, 0.855, 0.9362], ["O", 0.7213, 0.7365, 0.9668], ["O", 0.4546, 0.9185, 0.4927], ["O", 0.5366, 0.6669, 0.809], ["O", 0.5658, 0.9602, 0.8185], ["O", 0.7855, 0.3832, 0.9008], ["O", 0.2195, 0.4935, 0.6094], ["O", 0.7802, 0.6069, 0.6046], ["Si", 0.9714, 0.7903, 0.89], ["O", 0.2582, 0.5145, 0.4808], ["O", 0.7401, 0.2415, 0.6583], ["O", 0.3481, 0.6289, 0.77], ["O", 0.0358, 0.7437, 0.9302], ["O", 0.2465, 0.4431, 0.7909], ["O", 0.0385, 0.8537, 0.5506], ["O", 0.1381, 0.109, 0.6888], ["O", 0.2461, 0.0938, 0.7561], ["O", 0.6658, 0.3334, 0.4771], ["O", 0.8614, 0.37, 0.5349], ["Al", 0.876, 0.3148, 0.932], ["O", 0.4227, 0.2108, 0.7731], ["O", 0.6343, 0.5358, 0.98], ["O", 0.9859, 0.6711, 0.5843], ["O", 0.1402, 0.6565, 0.5287], ["O", 0.0018, 0.0694, 0.8354], ["Al", 0.0848, 0.9987, 0.6648], ["O", 0.1076, 0.1103, 0.4506], ["O", 0.9162, 0.6888, 0.6574], ["Si", 0.6575, 0.9583, 0.8538], ["O", 0.8463, 0.8821, 0.5946], ["Al", 0.3196, 0.9435, 0.8998], ["O", 0.511, 0.6978, 0.9516], ["Si", 0.9093, 0.6152, 0.6185], ["Si", 0.1793, 0.7268, 0.9345], ["Si", 0.8902, 0.6637, 0.816], ["O", 0.2902, 0.3863, 0.5398], ["Si", 0.3285, 0.4481, 0.5792], ["O", 0.0521, 0.4387, 0.7379], ["Al", 0.011, 0.365, 0.5388], ["O", 0.5737, 0.7111, 0.6119], ["O", 0.3589, 0.0438, 0.8179], ["Si", 0.5439, 0.3021, 0.4937], ["N", 0.5515, 0.8441, 0.675], ["O", 0.2648, 0.4913, 0.7178], ["Si", 0.8484, 0.6935, 0.6981], ["O", 0.8482, 0.7462, 0.5306], ["N", 0.564, 0.0899, 0.6455], ["N", 0.88, 0.9914, 0.7696], ["O", 0.3207, 0.7244, 0.487], ["O", 0.8782, 0.9177, 0.4502], ["O", 0.8403, 0.9648, 0.5243]]}, "definitions": "The barrier for holes is the channel's valence edge less the insulator's, and that for electrons is the insulator's conduction edge less the channel's. By our own rule, the glass's valence edge passes over one filled level for every 20 anions, which in oxides usually puts it 0.2 to 0.7 eV under the highest, and with nitrogen can put it further. Its conduction edge passes over up to as many empty levels that are spread over fewer than ten atoms.", "run_times": ["r²SCAN and HSE06 on the channel's crystal in our DFT code (8 atoms): 28 s on 16 vCPUs (AMD EPYC).", "melt, quench and vibrations of the glass with PET-MAD, 6 runs (117 atoms): 2,857 to 3,039 s each on 4 vCPUs (AMD EPYC).", "r²SCAN relaxation of the glass in our DFT code, 6 runs (117 atoms): 100 to 266 s each on 16 vCPUs (AMD EPYC, Intel Xeon).", "levels of the glass in our DFT code, once with HSE06 and twice with dielectric-dependent PBE0, 6 runs (117 atoms): 205 to 927 s each on 16 vCPUs (AMD EPYC, Intel Xeon).", "melt and quench of the insulator on the channel with PET-MAD, 10 runs (265 atoms): 880 to 2,311 s each on 16 vCPUs (AMD EPYC, Intel Xeon).", "r²SCAN relaxation of the stack in our DFT code, 10 runs (265 atoms): 203 to 427 s each on 16 vCPUs (AMD EPYC, Intel Xeon)."]}